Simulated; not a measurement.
{"formula": "Na2BeF4", "space_group": "Pnma", "property": "relaxed structure and formation energy", "method": {"name": "r²SCAN", "program": "dft", "known_error": "On oxides and halides in our tests, it missed measured formation enthalpies by 0.07 eV per atom and volumes by 1% on average. Its competing phases and elements may have used one too. Put on one zero, their energies agreed within 0.13 meV per atom in nine of ten, but about one magnetic run in fifty ended in another state."}, "notes": ["A learned potential took the relaxation's first steps, and DFT finished it. No distortion of lower symmetry was looked for, except any that an order of spins or orbitals brings, so the crystal may be unstable against one.", "The hull is built from a list of measured and predicted phases of these elements, in the same method. Most of those were relaxed by a learned potential and then loosely by DFT, which in a few left the potential's cell as it was.", "A label such as Na1 counts that element's sites, in the structure's order.", "The formation energy is relative to bcc Na, hcp Be and F₂ molecules.", "The gap of a halide in r²SCAN is typically 25 to 35% too narrow, by our tests."], "caution": "Some of these results are doubtful; see the notes after them.", "structure": {"cell": {"a": 10.848, "b": 6.509, "c": 4.863}, "sites": [["Na", "4a", 0, 0, 0], ["Na", "4c", 0.2213, 0.25, 0.4874], ["Be", "4c", 0.4041, 0.25, 0.9258], ["F", "4c", 0.038, 0.25, 0.696], ["F", "4c", 0.4063, 0.25, 0.2426], ["F", "8d", 0.1611, 0.5576, 0.3024]], "relaxed_in": "r²SCAN", "before_relaxation": {"source": "a calculated one from the Materials Project", "space_group": "Pnma", "cell": {"a": 10.802, "b": 6.456, "c": 4.85}, "sites": [["Na", "4a", 0, 0, 0], ["Na", "4c", 0.2221, 0.25, 0.487], ["Be", "4c", 0.4044, 0.25, 0.9269], ["F", "4c", 0.0391, 0.25, 0.695], ["F", "4c", 0.4063, 0.25, 0.2453], ["F", "8d", 0.1612, 0.5559, 0.3015]]}}, "values": {"formation_energy_eV_per_atom": -3.252, "energy_above_hull_meV_per_atom": 0, "cohesive_energy_eV_per_atom": 4.6, "band_gap_eV": 7.72, "gap_is_direct": true, "least_direct_gap_eV": 7.72, "density_g_per_cm3": 2.53, "volume_Å3_per_atom": 12.26, "magnetic_order": "none", "dimensions_of_bonding": 3, "is_polar": false, "nearest_neighbours_Å": {"Be–F": 1.54, "Na–F": 2.23}, "neighbours": {"Na1": "6 F (2 at 2.24, 2 at 2.29 and 2 at 2.31 Å)", "Na2": "6 F at 2.23 to 2.35 Å", "Be": "4 F (1 at 1.54, 2 at 1.56 and 1 at 1.57 Å) [BeF₄ tetrahedron, angles 106 to 113°]", "F1": "1 Be at 1.57 Å and 3 Na (1 at 2.23 and 2 at 2.24 Å)", "F2": "1 Be at 1.54 Å and 3 Na (2 at 2.29 and 1 at 2.33 Å)", "F3": "1 Be at 1.56 Å and 3 Na (1 at 2.29, 1 at 2.31 and 1 at 2.35 Å)"}, "shortest_distances_of_other_pairs_Å": {"Na–Be": 2.83, "Na–Na": 3.25, "Be–Be": 3.93}, "lowest_mixture_of_other_formulas": [{"formula": "NaBeF3", "space_group": "C2/c", "share_of_atoms": 0.714, "formation_energy_eV_per_atom": -3.33, "structure_is_by_analogy": true}, {"formula": "NaF", "space_group": "Fm-3m", "share_of_atoms": 0.286, "formation_energy_eV_per_atom": -2.951, "structure_is_from": "the Materials Project"}], "energy_above_that_mixture_meV_per_atom": -30}, "measured": ["Measured: density 2.47 g/cm³.", "Measured: density 2.47 g/cm³ (orthorhombic, 298 K).", "Measured: volume 12.49 Å³/atom (diffraction)."], "notes_on_the_results": {"notes": ["Through its 6 F, Na1 shares edges with 4 Na and 2 Be, and corners with 4 Na (Na–F–Na 109 to 118°) and 2 Be. Through its 6 F, Na2 shares edges with 2 Na and 1 Be, and corners with 8 Na (Na–F–Na 109 to 124°) and 4 Be. Through its 4 F, Be shares edges with 3 Na, and corners with 6 Na.", "Another structure of this formula, a measured one (COD 2106292) in space group P2_1/c, lies 3 meV per atom above the crystal, which counts as a tie, and has nearly the same volume.", "The relaxed crystal is itself among the listed phases, one from the Materials Project, and the Materials Project or the COD lists a sample in its space group.", "No moments survive from a start with parallel spins.", "The band gap is direct, at Γ."]}, "run_times": {"relaxation_and_ground_state": ["r²SCAN single point (28 atoms, 36 k-points, spin-polarised): 21 s on 4 vCPUs (AMD EPYC).", "r²SCAN single point (28 atoms, 120 k-points): 11 s on 16 vCPUs (AMD EPYC).", "r²SCAN relaxation (28 atoms, 36 k-points, 5 steps): 8 s on 16 vCPUs (AMD EPYC).", "r²SCAN single point with band energies (28 atoms, 36 k-points, bands at 66 k-points): 13 s on 16 vCPUs (AMD EPYC).", "r²SCAN single point with band energies (28 atoms, 36 k-points, bands at 4 k-points): 11 s on 4 vCPUs (AMD EPYC).", "Together these used 11 vCPU-minutes."]}}